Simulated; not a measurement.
{"formula": "Ba3Cr(BO3)3", "space_group": "R-3", "property": "band gap and magnetic moments under pressure", "method": {"name": "r²SCAN+U (U = 1 eV on Cr), from cells of slightly less and more volume with the shape and atoms relaxed, at 0 K", "program": "dft", "known_error": "In our tests of r²SCAN on nine mostly stiff crystals without moments, the gap's dE/d ln V was on average 1.0 eV from the measured one and its dE/dP 7 meV per GPa, though a soft crystal's error per GPa can be many times that, and those tests say nothing of a magnet's slopes."}, "notes": ["The remaining notes are on the crystal's structure and ground state.", "In our tests on oxides, the gap in r²SCAN with a U missed measured ones by 0.5 eV on average, and was about as often too wide as too narrow.", "r²SCAN+U can choose the wrong magnetic order, or give one to a crystal that really has none."], "caution": "The crystal's structure or ground state is in some doubt; see the notes after the results.", "values": {"gap_slope_with_pressure_meV_per_GPa": 28.3, "gap_slope_with_log_volume_eV": -2.64, "least_direct_gap_slope_with_log_volume_eV": -2.4, "log_moment_slope_with_log_volume": 0.08, "hydrostatic_bulk_modulus_GPa": 93.2}, "structure": {"cell": {"a": 12.611, "c": 9.172}, "sites": [["Ba", "18f", 0.0382, 0.4714, 0.3024], ["Cr", "3a", 0, 0, 0], ["Cr", "3b", 0, 0, 0.5], ["B", "18f", 0.0521, 0.1764, 0.233], ["O", "18f", 0.0141, 0.2564, 0.19], ["O", "18f", 0.0266, 0.8876, 0.137], ["O", "18f", 0.0457, 0.1491, 0.3807]], "relaxed_in": "r²SCAN+U (U = 1 eV on Cr)", "starting_structure": "a guess, made by putting other elements into another crystal's structure, and relaxing or resizing it with learned potentials"}, "ground_state": {"method": "r²SCAN+U", "program": "dft", "energy_above_hull_meV_per_atom": 0, "band_gap_eV": 3.25, "magnetic_order": "ferromagnetic", "kind_of_order_is_decided_in_this_method": false}, "notes_on_the_results": {"notes": ["With 2% less and more volume (steps of 0.02 in ln V), and the shape and atoms relaxed, in the same magnetic order, the pressure changes by +1.95 and −1.78 GPa, which is a bulk modulus of 93.2 GPa. Each 1% of volume changes a by 0.40% and c by 0.20%.", "The r²SCAN+U gap changes by +52 meV when squeezed and by −54 meV when stretched, so dE/d ln V is −2.64 eV and dE/dP is 28.3 meV per GPa.", "The least direct gap changes by +48 meV when squeezed and by −48 meV when stretched, so its dE/d ln V is −2.40 eV and its dE/dP is 25.8 meV per GPa.", "The integral of the spin density's size, which is 0.20 μB per atom, changes by −0.15% when squeezed and by +0.16% when stretched, so d ln m/d ln V is 0.08. The net moment doesn't change.", "The remaining notes are on the crystal's structure and ground state.", "The magnetic order is undecided, since the lowest states are too close to rank with confidence."]}, "run_times": {"this_property": ["r²SCAN+U relaxation in a fixed cell, 5 runs (32 atoms, 100 k-points, spin-polarised): from 23 s (1 step) to 60 s (5 steps) on 16 vCPUs (AMD EPYC), summing to 3.1 min.", "r²SCAN+U single point with band energies, 3 runs (32 atoms, 100 k-points, spin-polarised): from 26 s (bands at 28 k-points) to 34 s (bands at 29 k-points) on 16 vCPUs (AMD EPYC), summing to 86 s.", "Together these used 72 vCPU-minutes."]}}